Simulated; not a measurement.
{"formula": "Cs2LiRuCl6", "space_group": "P-3m1", "property": "phonon spectrum", "method": {"name": "harmonic phonons by finite displacements in r²SCAN+rVV10", "program": "The DFT code for the forces and phonopy 4.13 for the interpolation, with our own scripts for the force constants and sums", "known_error": "In our tests of r²SCAN on magnetic insulators, mostly with a U, the highest optical frequency at Γ, without any longitudinal shift, was typically 1% from the measured one and at worst 35% (17 crystals), and the entropy, which lacks the spins' part, up to 22% too low (4)."}, "notes": ["The force constants are from frozen waves at 6 distinct wavevectors, on a superlattice that is at least 11 Å across.", "Its magnetic state has less symmetry than its space group, as has any distortion that comes with it, which can split modes, and where it makes two kinds of one named point, the softer is listed.", "The LO–TO splitting is from Born charges and ε∞ found by perturbation theory with PBEsol+U, on the crystal as relaxed in PBEsol+U, with a U of 3.5 eV on Ru, so the longitudinal modes and the highest frequency are less sure than the rest.", "The optical frequencies at Γ are without the shift of the longitudinal modes.", "The sums over the modes are given whether or not the crystal survives to each temperature, and leave out anharmonicity, thermal expansion and the spins' part.", "An instability between the calculated wavevectors could be missed, as could a weak one to a uniform strain.", "The Debye temperature is that of a Debye spectrum with the same mean frequency, and can lie far from the usual one, which rests on the sound waves.", "The dispersion's lines are in the reciprocal axes of the conventional cell, and run from Γ up to the wave that doubles the primitive cell. A point with * is interpolated, which is least sure for the lowest branches, and can make a real mode imaginary. At ζ = 0 the longitudinal modes have their shift for that direction. The moments make some equivalent directions unlike. Each line is only one of those, and its indices don't say which.", "The remaining notes are on the crystal's structure and ground state.", "Without a U, the gap in r²SCAN+rVV10 of a compound with moments on an open d shell can be several times too narrow.", "r²SCAN+rVV10 can choose the wrong magnetic order, or give one to a crystal that really has none."], "caution": "The crystal's structure or ground state is in some doubt; see the notes after the results.", "structure": {"cell": {"a": 7.113, "c": 5.96}, "sites": [["Cs", "2d", "1/3", "2/3", 0.246], ["Li", "1a", 0, 0, 0], ["Ru", "1b", 0, 0, 0.5], ["Cl", "6i", 0.1571, 0.8429, 0.7325]], "relaxed_in": "r²SCAN+rVV10", "starting_structure": "a calculated one, made by putting other elements into a structure from the Materials Project or the Crystallography Open Database and relaxing it with the learned potential PET-OMat"}, "values": {"has_imaginary_modes": false, "highest_frequency_cm-1": 372, "optical_frequencies_at_gamma_cm-1": [47, 56, 57, 58, 76, 76, 84, 95, 97, 140, 157, 160, 164, 166, 170, 176, 184, 189, 225, 230, 241, 243, 280, 304, 309, 314, 352], "highest_longitudinal_frequency_at_gamma_cm-1": 372, "frequencies_at_zone_boundary_cm-1": {"M": [31, 39, 41, 48, 48, 62, 73, 74, 75, 92, 99, 104, 144, 158, 158, 163, 167, 171, 175, 179, 188, 225, 231, 240, 253, 275, 302, 313, 331, 345], "A": [34, 35, 47, 48, 48, 53, 75, 76, 83, 87, 95, 97, 133, 139, 151, 154, 167, 173, 180, 184, 199, 202, 205, 270, 276, 289, 299, 303, 321, 370], "L": [44, 46, 49, 53, 64, 64, 74, 80, 82, 91, 92, 106, 136, 140, 149, 155, 159, 174, 179, 186, 196, 203, 207, 274, 283, 287, 300, 300, 309, 350]}, "dispersion_cm-1": {"(ζ, 0, 0)": {"ζ = 0": [0, 0, 0, 47, 55, 57, 58, 76, 85, 95, 95, 97, 140, 157, 160, 164, 166, 170, 177, 184, 189, 226, 230, 241, 243, 280, 304, 310, 334, 352], "ζ = 1/4*": [18, 24, 42, 47, 52, 56, 60, 75, 90, 91, 97, 99, 142, 156, 161, 164, 166, 169, 177, 182, 188, 226, 230, 238, 249, 278, 302, 310, 335, 349], "ζ = 1/2": [31, 39, 41, 48, 50, 62, 74, 74, 76, 93, 100, 103, 145, 156, 160, 165, 165, 168, 176, 180, 187, 226, 230, 235, 256, 274, 301, 309, 334, 346]}, "(ζ, ζ, 0)": {"ζ = 0": [0, 0, 0, 47, 55, 57, 58, 76, 85, 94, 95, 97, 140, 157, 160, 165, 166, 170, 177, 184, 189, 226, 230, 241, 243, 280, 304, 309, 335, 352], "ζ = 1/3*": [34, 43, 43, 52, 55, 55, 72, 74, 75, 96, 100, 101, 145, 157, 160, 164, 165, 169, 176, 178, 187, 226, 230, 242, 248, 274, 301, 321, 326, 344], "ζ = 1/2": [31, 39, 41, 48, 48, 62, 73, 74, 75, 92, 99, 104, 144, 158, 158, 163, 167, 171, 175, 179, 188, 225, 231, 240, 253, 275, 302, 313, 331, 345]}, "(0, 0, ζ)": {"ζ = 0": [0, 0, 0, 47, 55, 57, 70, 76, 76, 85, 95, 97, 140, 157, 160, 164, 166, 170, 177, 184, 189, 225, 230, 241, 243, 304, 309, 314, 320, 372], "ζ = 1/4*": [17, 18, 40, 50, 53, 55, 75, 75, 77, 90, 93, 94, 137, 146, 153, 165, 171, 171, 175, 180, 196, 212, 214, 258, 260, 301, 304, 308, 321, 371], "ζ = 1/2": [34, 35, 47, 48, 48, 53, 75, 76, 83, 87, 95, 97, 133, 139, 151, 154, 167, 173, 180, 184, 199, 202, 205, 270, 276, 289, 299, 303, 321, 370]}}, "density_of_states": {"bin_width_cm-1": 20, "percent_of_modes": [0, 4, 14, 10, 9, 3, 2, 9, 13, 6, 5, 2, 3, 4, 4, 8, 2, 3, 0]}, "mean_frequency_cm-1": 160, "mean_frequency_by_element_cm-1": {"Cs": 56, "Li": 263, "Ru": 189, "Cl": 173}, "debye_temperature_of_the_mean_frequency_K": 307, "widest_gap_cm-1": 27, "branch_groups": [{"branches": 12, "range_cm-1": [0, 106], "kinetic_energy_percent": {"Cs": 49, "Cl": 40, "Ru": 10}}, {"branches": 17, "range_cm-1": [133, 335], "kinetic_energy_percent": {"Cl": 77, "Li": 12, "Ru": 10}}, {"branches": 1, "range_cm-1": [344, 372], "kinetic_energy_percent": {"Li": 84}}], "zero_point_energy_meV_per_atom": 29.8, "vibrational_free_energy_meV_per_atom": {"50 K": 29, "100 K": 23, "200 K": 0, "298 K": -33, "600 K": -179, "1000 K": -432}, "vibrational_entropy_J_per_K_mol_atoms": {"50 K": 6.1, "100 K": 14.8, "200 K": 28.2, "298 K": 37.3, "600 K": 54.1, "1000 K": 66.7}, "isochoric_heat_capacity_J_per_K_mol_atoms": {"50 K": 9.1, "100 K": 16.3, "200 K": 21.8, "298 K": 23.4, "600 K": 24.5, "1000 K": 24.8}, "isochoric_specific_heat_at_298_K_J_per_g_K": 0.399, "mean_on_site_force_constant_N_per_m": {"Cs": 28, "Li": 30, "Ru": 285, "Cl": 75}, "rms_displacement_along_one_axis_at_298_K_Å": {"Cs": 0.156, "Li": 0.174, "Ru": 0.114, "Cl": 0.14}, "rms_displacement_along_one_axis_at_0_K_Å": {"Cs": 0.05, "Li": 0.103, "Ru": 0.04, "Cl": 0.06}, "rms_displacement_by_axis_at_298_K_Å": {"Cs": {"c": 0.173, "perpendicular to c": 0.146}, "Li": {"c": 0.144, "perpendicular to c": 0.188}, "Ru": {"c": 0.112, "perpendicular to c": 0.115}, "Cl": {"c": 0.14, "perpendicular to c": 0.14}}}, "ground_state": {"method": "r²SCAN+rVV10", "program": "dft", "energy_above_hull_meV_per_atom": 0, "magnetic_order": "antiferromagnetic", "kind_of_order_is_decided_in_this_method": false}, "notes_on_the_results": {"notes": ["The zone's boundary is listed only where a wave doubles the cell. The softest mode there has 50% of its kinetic energy on Cl, 25% on Ru and 23% on Cs, and moves the atoms mostly along c.", "The forces are those of its calculated antiferromagnetic order at 0 K.", "The remaining notes are on the crystal's structure and ground state.", "The magnetic order is undecided, since the lowest states are too close to rank with confidence.", "In its magnetic order, a distortion strains the crystal by up to 0.3% and shifts atoms by up to 0.02 Å, which is averaged out in the structure that is given.", "The ground state leaves out spin–orbit coupling, which is strong on Ru, and can change or remove the moments, and with them the order and any gap."]}, "run_times": {"this_property": ["r²SCAN+rVV10 single point, 85 runs (spin-polarised): from 35 s (20 atoms, 120 k-points) to 8.1 min (40 atoms, 60 k-points) on 16 vCPUs, summing to 4.1 h.", "PBEsol+U single point, 4 runs (20 atoms, spin-polarised): from 11 s (16 k-points, light settings) to 24 s (24 k-points) on 4 vCPUs (Intel Xeon), summing to 62 s.", "PBEsol+U single point (20 atoms, 81 k-points, spin-polarised): 8 s on 16 vCPUs (AMD EPYC).", "PBEsol+U search for the lowest filling of the orbitals, 2 runs (20 atoms, 8 k-points, spin-polarised, light settings): 10 s to 2.1 min each on 4 vCPUs (Intel Xeon).", "PBEsol+U relaxation (20 atoms, 24 k-points, spin-polarised, 5 steps): 18 s on 16 vCPUs (Intel Xeon).", "PBEsol+U single point with band energies, 2 runs (20 atoms, 81 k-points, spin-polarised): 9 s (bands at 10 k-points) and 26 s (bands at 47 k-points) on 16 vCPUs.", "PBEsol+U DFPT permittivity and Born charges with their ground state (20 atoms, 36 k-points, further k-points of its own for the field's response, spin-polarised): 3.1 min on 16 vCPUs (Intel Xeon).", "phonopy, phonon spectrum and thermal properties from given force constants (10 atoms): 3 s on 4 vCPUs (Intel Xeon).", "phonopy, phonon density of states from given force constants (10 atoms): 2 s on 4 vCPUs (Intel Xeon).", "phonopy, phonon dispersion from given force constants (10 atoms): 2 s on 4 vCPUs (Intel Xeon).", "Together these used 67 vCPU-hours."]}}